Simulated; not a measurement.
{"formula": "GaAl7N8", "space_group": "Cm", "property": "a dopant's or impurity's charge states, levels and formation energy", "of": {"defect": "Pd on Al's site", "site": ["Al", "2a", 0.5827, 0, 0.666]}, "series": ["Guests on Al's site in GaAl7N8 (Cm)", "Pd on Al's site in different crystals"], "results": {"r²SCAN": {"method": {"name": "r²SCAN supercell at one k-point, searched from several starting structures in PBEsol, corrected for its size, and set against HSE06's band edges, with the energies of the states that are stable or nearly so from a larger supercell of 128 atoms", "program": "VASP 6.6.1 for the supercells and the alignment of the band edges, and our DFT code for the host's permittivities, gap in HSE06 and competing phases, with our own scripts for the search, the relaxations and the size correction", "known_error": "As it's run here, against 33 measured levels of 4d and 5d metals on a site (21 in Si or Ge), this method was 0.18 eV off on average, or 14% of the gap (35% at worst), and mostly too high, where guessing mid-gap is 26% off. Any that it didn't find in the gap (5) count as at its edge. That passed our mark. The tests of the method as it's run here weren't blind: the calculation, and our rules for which values count, were refined after results on those cases had been seen, though nothing was fitted to them. Formation energies were checked only for 8 interstitial 3d metals in Si, and were 0.43 eV (16%) from measured ones on average, and mostly too low.", "formation_energies": "They are VASP's, all lowered by 0.04 eV, which is our DFT code's difference from it on single points at a charge of 0, each with its own elements. That is because VASP's PAW files here are lighter."}, "values": {"host_band_gap_in_HSE06_eV": 5.23, "stable_charges": [2, 1, 0, -1, -2, -3], "transition_levels": [{"charges": "+2/+1", "above_valence_band_eV": 0.44, "below_conduction_band_eV": 4.79}, {"charges": "+1/0", "above_valence_band_eV": 1.29, "below_conduction_band_eV": 3.94}, {"charges": "0/-1", "above_valence_band_eV": 2.69, "below_conduction_band_eV": 2.54}, {"charges": "-1/-2", "above_valence_band_eV": 3.66, "below_conduction_band_eV": 1.57}, {"charges": "-2/-3", "above_valence_band_eV": 4.39, "below_conduction_band_eV": 0.84}], "formation_energy_with_fermi_level_at_valence_band_top_eV": {"+3": 4.74, "+2": 4.45, "+1": 4.88, "0": 6.18, "-1": 8.87, "-2": 12.53, "-3": 16.92}, "formation_energy_with_fermi_level_in_mid_gap_eV": 6.18, "growth_for_these_energies": {"favours_the_defect": "most", "chemical_potentials_from_elements_at_0_K_eV": {"Pd": -1.05, "Al": -2.23}, "in_equilibrium_with": ["N₂ gas at 1000 K and 1 bar", "solid GaN from the Materials Project", "solid PdGa from the Materials Project", "solid AlN from the Materials Project"]}, "unpaired_electrons": {"+2": 1, "+1": 2, "0": 3, "-1": 2, "-2": 1, "-3": 0}, "capture_of_a_carrier": {"charge_before": -1, "captures": "hole", "zero_phonon_line_eV": 2.69, "relaxation_energy_eV": 0.48, "mean_phonon_energy_meV": 77, "huang_rhys_factor": 6.2, "classical_barrier_to_nonradiative_capture_eV": 2.58, "emission_peak_if_radiative_eV": 2.22, "emission_width_at_300_K_eV": 0.47}}, "bader_charges": {"method": "Bader's partition of r²SCAN's density in our DFT code, on VASP's structures and spins, in units of e. They are usually much smaller than formal charges.", "by_the_cell's_charge": {"+2": {"guest": 0.99, "atom_that_it_replaces": 2.5, "nearest_neighbours": [{"element": "N", "count": 4, "mean_charge": -1.78, "in_the_perfect_crystal": -2.45}]}, "+1": {"guest": 0.87, "atom_that_it_replaces": 2.5, "nearest_neighbours": [{"element": "N", "count": 4, "mean_charge": -1.91, "in_the_perfect_crystal": -2.45}]}, "0": {"guest": 0.75, "atom_that_it_replaces": 2.5, "nearest_neighbours": [{"element": "N", "count": 4, "mean_charge": -2.04, "in_the_perfect_crystal": -2.45}]}, "−1": {"guest": 0.54, "atom_that_it_replaces": 2.5, "nearest_neighbours": [{"element": "N", "count": 4, "mean_charge": -2.16, "in_the_perfect_crystal": -2.45}]}, "−2": {"guest": 0.17, "atom_that_it_replaces": 2.5, "nearest_neighbours": [{"element": "N", "count": 4, "mean_charge": -2.25, "in_the_perfect_crystal": -2.45}]}, "−3": {"guest": -0.3, "atom_that_it_replaces": 2.5, "nearest_neighbours": [{"element": "Al", "count": 1, "mean_charge": 2.49, "in_the_perfect_crystal": 2.5}, {"element": "N", "count": 4, "mean_charge": -2.32, "in_the_perfect_crystal": -2.45}]}}}, "second_code": {"method": "Our DFT code repeated the stable states in r²SCAN as single points on VASP's structures and spins, with its own PAW files and its own energies of the elements. It then searched each for a lower electronic state, with the spin free and the atoms held. The structures, the band edges, any change in a larger supercell and any hydrogen-like estimate are taken from the first calculation, so those aren't checked.", "levels_above_valence_band": {"(+2/+1)": {"VASP_eV": 0.44, "dft_eV": 0.44, "difference_as_percent_of_the_gap": 0.2}, "(+1/0)": {"VASP_eV": 1.29, "dft_eV": 1.29, "difference_as_percent_of_the_gap": -0.1}, "(0/−1)": {"VASP_eV": 2.69, "difference_as_percent_of_the_gap": -0.4}, "(−1/−2)": {"VASP_eV": 3.66, "dft_eV": 3.65, "difference_as_percent_of_the_gap": -0.2}, "(−2/−3)": {"VASP_eV": 4.39, "dft_eV": 4.38, "difference_as_percent_of_the_gap": -0.2}}, "formation_energy_from_the_elements_in_mid_gap": {"VASP_eV": 7.39, "dft_eV": 7.36, "difference_as_percent": -0.5}, "search_by_charge": {"+2": "It found no state more than 0.05 eV lower.", "+1": "It found no state more than 0.05 eV lower.", "0": "It found no state more than 0.05 eV lower.", "−1": "It found no state more than 0.05 eV lower.", "−2": "It found no state more than 0.05 eV lower.", "−3": "It found no state more than 0.05 eV lower."}}, "g0w0": {"method": "Our DFT code ran G₀W₀ from r²SCAN, without spin–orbit coupling, on the host's own cell, with a k-mesh of 3×3×3, and on the defect's closed shells, with the supercell's 64 sites and one k-point. A closed shell's quasiparticle gives the level with the atoms held, and our own code corrects that for the cell's size, taking its charge as a point. VASP's energy of the relaxation that follows is added where an electron leaves, and subtracted where one arrives. A level that takes several electrons at once is the mean of its steps. These levels weren't converged in the cell's size or checked against measurements, and a d or f level can depend strongly on the functional from which G₀W₀ starts.", "host's_gap_eV": 5.96, "levels": {"(−2/−3)": {"r²SCAN's_level_as_percent_of_HSE06's_gap": 84, "G₀W₀'s_level_above_its_valence_band_eV": 4.73, "as_percent_of_its_gap": 79, "steps": [{"from_charge": -3, "to_charge": -2, "G₀W₀'s_level_with_the_atoms_held_eV": 4.1, "r²SCAN's_relaxation_energy_eV": 0.58, "change_in_a_larger_supercell_eV": 0.04}]}}}}, "HSE06": {"method": {"name": "HSE06 supercell at one k-point, with the atoms relaxed from where r²SCAN left them after a search in PBEsol, and corrected for its size, with r²SCAN's changes of energy in a larger supercell of 128 atoms", "program": "Our DFT code, after the semilocal runs in VASP 6.6.1, with our own scripts for the search, the relaxations and the size correction", "known_error": "As it's run here, against 33 measured levels of 4d and 5d metals on a site (21 in Si or Ge), this method was 0.12 eV off on average, or 10% of the gap (32% at worst), and mostly too high, where guessing mid-gap is 26% off. Any that it didn't find in the gap (6) count as at its edge. That passed our mark. The tests of the method as it's run here weren't blind: the calculation, and our rules for which values count, were refined after results on those cases had been seen, though nothing was fitted to them."}, "values": {"host_band_gap_eV": 5.23, "stable_charges": [2, 1, 0, -1, -2, -3], "transition_levels": [{"charges": "+2/+1", "above_valence_band_eV": 0.1, "below_conduction_band_eV": 5.12}, {"charges": "+1/0", "above_valence_band_eV": 1.01, "below_conduction_band_eV": 4.22}, {"charges": "0/-1", "above_valence_band_eV": 2.4, "below_conduction_band_eV": 2.83}, {"charges": "-1/-2", "above_valence_band_eV": 3.45, "below_conduction_band_eV": 1.78}, {"charges": "-2/-3", "above_valence_band_eV": 4.34, "below_conduction_band_eV": 0.89}], "capture_of_a_carrier": {"charge_before": 0, "captures": "electron", "zero_phonon_line_eV": 2.83, "relaxation_energy_eV": 0.56, "mean_phonon_energy_meV": 85, "huang_rhys_factor": 6.7, "classical_barrier_to_nonradiative_capture_eV": 2.28, "emission_peak_if_radiative_eV": 2.26, "emission_width_at_300_K_eV": 0.53}}}, "DD-RSH-CAM": {"method": {"name": "DD-RSH-CAM supercell at one k-point, with the atoms relaxed from where r²SCAN left them after a search in PBEsol, and corrected for its size, with r²SCAN's changes of energy in a larger supercell of 128 atoms", "program": "Our DFT code, after the semilocal runs in VASP 6.6.1, with our own scripts for the search, the relaxations and the size correction", "known_error": "As it's run here, against 31 measured levels of 4d and 5d metals on a site (21 in Si or Ge), this method was 0.17 eV off on average, or 13% of the gap (32% at worst), and mostly too high, where guessing mid-gap is 25% off. Any that it didn't find in the gap (6) count as at its edge. That passed our mark. It gave no value for 2 more. The tests of the method as it's run here weren't blind: the calculation, and our rules for which values count, were refined after results on those cases had been seen, though nothing was fitted to them."}, "values": {"host_band_gap_eV": 5.99, "stable_charges": [2, 1, 0, -1, -2, -3], "transition_levels": [{"charges": "+2/+1", "above_valence_band_eV": 0.45, "below_conduction_band_eV": 5.54}, {"charges": "+1/0", "above_valence_band_eV": 1.3, "below_conduction_band_eV": 4.68}, {"charges": "0/-1", "above_valence_band_eV": 2.86, "below_conduction_band_eV": 3.13}, {"charges": "-1/-2", "above_valence_band_eV": 4.06, "below_conduction_band_eV": 1.93}, {"charges": "-2/-3", "above_valence_band_eV": 5.14, "below_conduction_band_eV": 0.85}], "capture_of_a_carrier": {"charge_before": 0, "captures": "electron", "zero_phonon_line_eV": 3.13, "relaxation_energy_eV": 0.6, "mean_phonon_energy_meV": 85, "huang_rhys_factor": 7.0, "classical_barrier_to_nonradiative_capture_eV": 2.69, "emission_peak_if_radiative_eV": 2.53, "emission_width_at_300_K_eV": 0.55}}}}, "formation_energy_from_the_elements_in_mid_gap": {"about": "The guest comes from its element at 0 K, and any atom that it replaces returns to its own, so no compound limits their chemical potentials. The Fermi level is in the middle of HSE06's gap, and each method has its own lowest charge there. The elements have r²SCAN's structures and magnetic orders in each method, but for weak moments and moves worth under 0.05 eV, and any change that r²SCAN found in a larger supercell is added in each. Unless it's noted otherwise, the r²SCAN and rev-vdW-DF2 values are VASP's, shifted by our DFT code's difference from it on single points in r²SCAN. The HSE06 value comes from the same code and supercells as its levels, with no dispersion forces. The rev-vdW-DF2 value comes from single points in VASP on r²SCAN's structures and spins, at each charge within 0.5 eV of the lowest in r²SCAN. HSE06's and rev-vdW-DF2's formation energies haven't been checked against measurements. The charge in mid-gap is 0 in r²SCAN, −1 in HSE06, −1 in rev-vdW-DF2. HSE06's value rests on elemental Pd, and a hybrid is poorly suited to a metal with partly filled d bands.", "r²SCAN": {"program": "VASP, shifted towards our DFT code", "charge": 0, "energy_eV": 7.36}, "HSE06": {"program": "our DFT code", "charge": -1, "energy_eV": 7.04, "by_charge_with_fermi_level_at_valence_band_top_eV": {"+2": 6.14, "+1": 6.25, "0": 7.25, "−1": 9.65, "−2": 13.11, "−3": 17.45}}, "rev-vdW-DF2": {"program": "VASP, shifted towards our DFT code", "charge": -1, "energy_eV": 7.32}, "agreement": {"on_the_sign": "they agree", "spread_eV": 0.32, "spread_as_percent_of_the_mean_size": 4}}, "explaining_quantities": {"about": "These are for the first supercell, and the charges that came out stable, except those whose energy is only an estimate. Each functional relaxes from the last one's structure, and stops once it's predicted to gain under 8 meV more (16 in r²SCAN, after its first step), so distances may be a few hundredths of an Å off its own minimum, or still the last one's. One k-point can split bonds that should be equal, by as much as 6% for a soft centre in a narrow gap, and so a splitting of that size doesn't show a real distortion. A guest's move off its site may be false too. Orbitals are Kohn–Sham ones at the supercell's one k-point, which misses the band edges, and count from that functional's own valence-band top with no correction for the cell's charge, so they aren't transition levels. The nearest atoms needn't all be bonded.", "host_band_edges_on_r²SCAN's_structure_with_the_mean_potentials_aligned": {"r²SCAN": {"valence_band_top_eV": 0.0, "conduction_band_bottom_eV": 4.48}, "HSE06": {"valence_band_top_eV": -0.63, "conduction_band_bottom_eV": 4.59}}, "host_static_permittivity_in_r²SCAN_principal_values": [8.0, 8.0, 9.3], "r²SCAN": {"moments_and_shares": "within VASP's atomic spheres", "nearest_atoms_of_the_replaced_atom_Å": {"N": [1.89, 1.89, 1.89, 1.91]}, "by_charge": {"+2": {"nearest_atoms_Å": {"N": [2.0, 2.0, 2.0, 2.01]}, "guest_off_its_site_Å": 0.07, "largest_move_of_a_host_atom_Å": 0.16, "the_cell's_moment_μB": 1, "moment_on_the_guest_μB": 0.4, "highest_filled_orbital": {"eV": 0.08, "percent_on_the_guest": 41}, "lowest_empty_orbital": {"eV": 0.53, "percent_on_the_guest": 45}}, "+1": {"nearest_atoms_Å": {"N": [2.02, 2.03, 2.08, 2.08]}, "guest_off_its_site_Å": 0.05, "largest_move_of_a_host_atom_Å": 0.19, "the_cell's_moment_μB": 2, "moment_on_the_guest_μB": 0.81, "highest_filled_orbital": {"eV": 0.44, "percent_on_the_guest": 43}, "lowest_empty_orbital": {"eV": 0.96, "percent_on_the_guest": 48}}, "0": {"nearest_atoms_Å": {"N": [2.1, 2.1, 2.1, 2.11]}, "guest_off_its_site_Å": 0.02, "largest_move_of_a_host_atom_Å": 0.23, "the_cell's_moment_μB": 3, "moment_on_the_guest_μB": 1.34, "highest_filled_orbital": {"eV": 0.8, "percent_on_the_guest": 45}, "lowest_empty_orbital": {"eV": 1.88, "percent_on_the_guest": 59}}, "-1": {"nearest_atoms_Å": {"N": [2.15, 2.16, 2.16, 2.16]}, "guest_off_its_site_Å": 0.03, "largest_move_of_a_host_atom_Å": 0.29, "the_cell's_moment_μB": 2, "moment_on_the_guest_μB": 1.06, "highest_filled_orbital": {"eV": 1.84, "percent_on_the_guest": 62}, "lowest_empty_orbital": {"eV": 2.36, "percent_on_the_guest": 66}}, "-2": {"nearest_atoms_Å": {"N": [2.17, 2.18, 2.19, 2.4]}, "guest_off_its_site_Å": 0.34, "largest_move_of_a_host_atom_Å": 0.53, "the_cell's_moment_μB": 1, "moment_on_the_guest_μB": 0.6, "highest_filled_orbital": {"eV": 2.2, "percent_on_the_guest": 66}, "lowest_empty_orbital": {"eV": 2.77, "percent_on_the_guest": 72}}, "-3": {"nearest_atoms_Å": {"N": [2.19, 2.27, 2.37, 2.39], "Al": [2.65]}, "guest_off_its_site_Å": 0.41, "largest_move_of_a_host_atom_Å": 0.66, "the_cell's_moment_μB": 0, "highest_filled_orbital": {"eV": 2.6, "percent_on_the_guest": 73}, "lowest_empty_orbital": {"eV": 5.44, "percent_on_the_guest": 6}}}}, "HSE06": {"moments_and_shares": "Hirshfeld's and Voronoi's, in our DFT code", "nearest_atoms_of_the_replaced_atom_Å": {"N": [1.89, 1.89, 1.89, 1.91]}, "by_charge": {"+2": {"nearest_atoms_Å": {"N": [1.96, 1.96, 1.98, 1.99]}, "guest_off_its_site_Å": 0.08, "largest_move_of_a_host_atom_Å": 0.15, "the_cell's_moment_μB": 1, "moment_on_the_guest_μB": 0.36, "highest_filled_orbital": {"eV": -0.08, "percent_on_the_guest": 24}, "lowest_empty_orbital": {"eV": 1.39, "percent_on_the_guest": 34}}, "+1": {"nearest_atoms_Å": {"N": [1.99, 2.01, 2.06, 2.06]}, "guest_off_its_site_Å": 0.05, "largest_move_of_a_host_atom_Å": 0.17, "the_cell's_moment_μB": 2, "moment_on_the_guest_μB": 0.81, "highest_filled_orbital": {"eV": 0.27, "percent_on_the_guest": 26}, "lowest_empty_orbital": {"eV": 1.88, "percent_on_the_guest": 38}}, "0": {"nearest_atoms_Å": {"N": [2.08, 2.08, 2.08, 2.1]}, "guest_off_its_site_Å": 0.01, "largest_move_of_a_host_atom_Å": 0.2, "the_cell's_moment_μB": 3, "moment_on_the_guest_μB": 1.41, "highest_filled_orbital": {"eV": 0.64, "percent_on_the_guest": 28}, "lowest_empty_orbital": {"eV": 2.78, "percent_on_the_guest": 45}}, "-1": {"nearest_atoms_Å": {"N": [2.13, 2.14, 2.14, 2.15]}, "guest_off_its_site_Å": 0.03, "largest_move_of_a_host_atom_Å": 0.29, "the_cell's_moment_μB": 2, "moment_on_the_guest_μB": 1.14, "highest_filled_orbital": {"eV": 1.61, "percent_on_the_guest": 41}, "lowest_empty_orbital": {"eV": 3.35, "percent_on_the_guest": 53}}, "-2": {"nearest_atoms_Å": {"N": [2.16, 2.17, 2.18, 2.37]}, "guest_off_its_site_Å": 0.28, "largest_move_of_a_host_atom_Å": 0.5, "the_cell's_moment_μB": 1, "moment_on_the_guest_μB": 0.66, "highest_filled_orbital": {"eV": 2.07, "percent_on_the_guest": 47}, "lowest_empty_orbital": {"eV": 3.96, "percent_on_the_guest": 59}}, "-3": {"nearest_atoms_Å": {"N": [2.19, 2.24, 2.36, 2.4], "Al": [2.66]}, "guest_off_its_site_Å": 0.4, "largest_move_of_a_host_atom_Å": 0.64, "the_cell's_moment_μB": 0, "highest_filled_orbital": {"eV": 2.58, "percent_on_the_guest": 54}, "lowest_empty_orbital": {"eV": 6.22, "percent_on_the_guest": 4}}}}, "DD-RSH-CAM": {"moments_and_shares": "Hirshfeld's and Voronoi's, in our DFT code", "nearest_atoms_of_the_replaced_atom_Å": {"N": [1.89, 1.89, 1.89, 1.91]}, "by_charge": {"+2": {"nearest_atoms_Å": {"N": [1.95, 1.95, 1.97, 2.02]}, "guest_off_its_site_Å": 0.08, "largest_move_of_a_host_atom_Å": 0.18, "the_cell's_moment_μB": 1, "moment_on_the_guest_μB": 0.34, "highest_filled_orbital": {"eV": -0.25, "percent_on_the_guest": 16}, "lowest_empty_orbital": {"eV": 2.39, "percent_on_the_guest": 35}}, "+1": {"nearest_atoms_Å": {"N": [1.97, 2.01, 2.07, 2.06]}, "guest_off_its_site_Å": 0.04, "largest_move_of_a_host_atom_Å": 0.18, "the_cell's_moment_μB": 2, "moment_on_the_guest_μB": 0.84, "highest_filled_orbital": {"eV": 0.06, "percent_on_the_guest": 21}, "lowest_empty_orbital": {"eV": 2.82, "percent_on_the_guest": 37}}, "0": {"nearest_atoms_Å": {"N": [2.07, 2.08, 2.08, 2.1]}, "guest_off_its_site_Å": 0.01, "largest_move_of_a_host_atom_Å": 0.19, "the_cell's_moment_μB": 3, "moment_on_the_guest_μB": 1.49, "highest_filled_orbital": {"eV": 0.42, "percent_on_the_guest": 21}, "lowest_empty_orbital": {"eV": 3.9, "percent_on_the_guest": 46}}, "-1": {"nearest_atoms_Å": {"N": [2.13, 2.14, 2.15, 2.16]}, "guest_off_its_site_Å": 0.04, "largest_move_of_a_host_atom_Å": 0.31, "the_cell's_moment_μB": 2, "moment_on_the_guest_μB": 1.26, "highest_filled_orbital": {"eV": 1.44, "percent_on_the_guest": 34}, "lowest_empty_orbital": {"eV": 4.61, "percent_on_the_guest": 56}}, "-2": {"nearest_atoms_Å": {"N": [2.17, 2.18, 2.21, 2.38]}, "guest_off_its_site_Å": 0.25, "largest_move_of_a_host_atom_Å": 0.49, "the_cell's_moment_μB": 1, "moment_on_the_guest_μB": 0.75, "highest_filled_orbital": {"eV": 1.98, "percent_on_the_guest": 44}, "lowest_empty_orbital": {"eV": 5.44, "percent_on_the_guest": 61}}, "-3": {"nearest_atoms_Å": {"N": [2.2, 2.25, 2.38, 2.42], "Al": [2.65]}, "guest_off_its_site_Å": 0.4, "largest_move_of_a_host_atom_Å": 0.64, "the_cell's_moment_μB": 0, "highest_filled_orbital": {"eV": 2.59, "percent_on_the_guest": 53}, "lowest_empty_orbital": {"eV": 7.08, "percent_on_the_guest": 3}}}}}, "structure": {"host": {"relaxed_in": "r²SCAN", "relaxed_by": "our DFT code", "cell": {"a": 10.019, "b": 6.231, "c": 7.364, "beta": 132.87}, "sites": [["Ga", "2a", 0, 0, 0], ["Al", "2a", 0.0854, 0, 0.6667], ["Al", "2a", 0.5012, 0, 0.0005], ["Al", "2a", 0.5827, 0, 0.666], ["Al", "4b", 0.2511, 0.2502, 0.5008], ["Al", "4b", 0.3348, 0.2494, 0.1681], ["N", "2a", 0.3109, 0, 0.0007], ["N", "2a", 0.3929, 0, 0.6667], ["N", "2a", 0.8052, 0, 1], ["N", "2a", 0.8928, 0, 0.6602], ["N", "4b", 0.0613, 0.2506, 0.5008], ["N", "4b", 0.1471, 0.2548, 0.1709]], "starting_structure": "an ordered model of a disordered alloy, made by putting other elements into a structure from the Materials Project or the Crystallography Open Database and relaxing it with the learned potential PET-OMat"}, "defect_in_r²SCAN": {"supercell_vectors_Å": [[-5.009, -6.231, -5.396], [5.009, -6.231, 5.396], [-5.01, -6.231, 5.398]], "the_16_nearest_atoms_from_the_guest_by_charge_Å": {"+2": [["N", 0.5, 0.0, 1.93], ["N", 0.58, -1.63, -1.01], ["N", 0.58, 1.63, -1.01], ["N", -2.01, 0.0, 0.0], ["N", 3.04, 0.0, -0.05], ["Ga", 2.5, 0.0, 1.81], ["Al", 2.52, -1.57, -0.94], ["Al", 2.52, 1.57, -0.94], ["Al", -0.07, 3.17, 0.01], ["Al", -0.07, -3.17, 0.01], ["Al", -2.57, 0.0, 1.85], ["Al", -2.57, 1.61, -0.95], ["Al", -2.57, -1.61, -0.95], ["Al", -0.09, 1.63, 2.74], ["Al", -0.09, -1.63, 2.74], ["Al", -0.08, 1.55, -2.8]], "+1": [["N", -2.02, 0.0, 0.0], ["N", 0.53, 0.0, 1.96], ["N", 0.61, 1.71, -1.01], ["N", 0.61, -1.71, -1.01], ["N", 3.04, 0.0, -0.05], ["Ga", 2.5, 0.0, 1.81], ["Al", 2.51, 1.58, -0.93], ["Al", 2.51, -1.58, -0.93], ["Al", -2.55, 1.6, -0.93], ["Al", -2.55, -1.6, -0.93], ["Al", -2.55, 0.0, 1.85], ["Al", -0.03, 3.17, 0.0], ["Al", -0.03, -3.17, 0.0], ["Al", -0.06, 1.61, 2.74], ["Al", -0.05, 1.57, -2.76], ["Al", -0.06, -1.61, 2.74]], "0": [["N", 0.64, 0.0, 2.0], ["N", 0.7, -1.72, -0.97], ["N", 0.7, 1.72, -0.97], ["N", -2.11, 0.0, 0.02], ["Al", -2.51, 1.58, -0.89], ["Al", -2.51, -1.58, -0.89], ["Al", -2.51, 0.0, 1.85], ["Al", 0.02, 1.57, -2.71], ["Al", 0.02, -1.57, -2.71], ["Al", 2.57, -1.57, -0.89], ["Al", 2.57, 1.57, -0.89], ["Ga", 2.56, 0.0, 1.83], ["Al", 0.04, -3.15, 0.02], ["N", 3.15, 0.0, -0.02], ["Al", 0.04, 3.15, 0.02], ["Al", 0.02, -1.59, 2.75]], "-1": [["N", -2.15, 0.02, 0.01], ["N", 0.72, -1.73, -1.06], ["N", 0.71, 1.75, -1.04], ["N", 0.62, 0.03, 2.07], ["Al", -2.51, -1.54, -0.91], ["Ga", 2.51, 0.02, 1.81], ["Al", -2.51, 0.02, 1.82], ["Al", 0.04, -3.1, -0.02], ["Al", -2.51, 1.58, -0.91], ["Al", 2.55, -1.55, -0.93], ["Al", 0.04, 3.13, -0.01], ["Al", 2.55, 1.58, -0.93], ["Al", 0.02, -1.55, -2.74], ["N", 3.15, 0.02, -0.04], ["Al", 0.01, -1.56, 2.74], ["Al", 0.02, 1.58, -2.73]], "-2": [["N", -2.16, 0.02, 0.23], ["N", 1.04, -1.72, -0.82], ["N", 1.03, 1.74, -0.82], ["N", 0.92, 0.01, 2.21], ["Al", -2.25, -1.55, -0.72], ["Al", -2.26, 1.58, -0.72], ["Al", 0.29, -1.53, -2.48], ["Al", 0.29, 1.56, -2.48], ["Al", -2.26, 0.02, 2.05], ["Al", 0.32, -3.08, 0.18], ["Al", 0.32, 3.1, 0.18], ["Al", 0.3, -1.53, 2.91], ["Al", 0.3, 1.56, 2.91], ["Al", 2.86, -1.53, -0.71], ["Al", 2.85, 1.56, -0.71], ["N", -1.62, -1.58, -2.5]], "-3": [["N", -2.18, 0.12, 0.16], ["N", 1.19, -1.7, -0.92], ["N", 1.15, 1.86, -0.9], ["N", 1.06, 0.1, 2.14], ["Al", -2.08, -1.46, -0.77], ["Al", -2.12, 1.67, -0.78], ["Al", -2.14, 0.1, 1.97], ["Al", 0.4, -1.44, -2.53], ["Al", 0.41, -2.96, 0.11], ["Al", 0.4, 1.63, -2.53], ["Al", 0.4, -1.44, 2.8], ["Al", 0.42, 3.16, 0.11], ["Al", 0.41, 1.63, 2.81], ["N", -1.51, -1.51, -2.58], ["N", -1.49, -3.04, 0.08], ["Al", 2.97, -1.45, -0.78]]}}}, "notes": {"on all the methods": ["Charges from +3 to −3 were calculated, in a supercell of 64 atoms whose images lie 9.6 Å apart. There, at one mean-value k-point, away from Γ, VASP relaxed 174 defect structures with PBEsol, and then, with r²SCAN, the best at each charge that the defect held. A relaxation stops, often at its first step in the second functional, once it is predicted to gain under 4 meV more in the first or 8 meV in the second (16 after its first step), and that gain is counted. One that runs out of steps may have up to 50 meV left. The size correction (after Kumagai and Oba) uses a static permittivity of 8.0 to 9.3 by axis. Of the structures in PBEsol, 36 began from random distortions on the reported site, at charges of +3, +2, +1, 0, −1, −2 and −3. Where PBEsol left other forms near the best there, the lowest few were relaxed in r²SCAN too. Last, three in PBEsol began from the best structure of a nearby charge. That stage found no clearly lower state that is counted. Since the first supercell's size can decide between close structures, two more of them, at a charge of −2, were relaxed in r²SCAN in a larger one too. No clearly lower state came of that. Each of three sites of Al had its own search through the charges. The numbers here are for the site Al3, on which the defect costs least in r²SCAN, to within 0.05 eV, at a charge of 0. Of the five sites that Al has, only three were calculated.", "The levels on the other sites are only for information, and are from r²SCAN's energies in the first supercell, counted from HSE06's valence-band top.", "Only the nearest neighbours are listed, so longer bonds may be left out.", "An element's sites are numbered in the order in which the structure lists them.", "Every value leaves out spin–orbit coupling, which in r²SCAN hardly changes the host's gap.", "The host was relaxed with its symmetry kept. On a coarser k-mesh that both codes took, VASP's gap with the supercell's PAW files differs from our DFT code's in HSE06 by −0.008 eV (−0.2%), and in DD-RSH-CAM by −0.045 eV (−0.7%). The conduction-band bottom is set by our DFT code's gap, so depths below it from VASP's cells would change by as much against VASP's own.", "DD-RSH-CAM's share of exact exchange comes from the electronic permittivity in r²SCAN, and wasn't made self-consistent. Fitted to the screening in the random-phase approximation on r²SCAN's bands, its inverse range is 1.44 Å⁻¹.", "The search can still miss a lower structure. In 91 settled defects of a random sample, twelve further random starting structures at each charge that they held lowered the least energy at some Fermi level by over 0.1 eV in 11, in r²SCAN's first supercell. The median of those falls was 0.4 eV (17% of the gap), and the largest 1.9 eV. Counting unstable charges too, 27 of 424 states fell by over 0.1 eV. This record's values include no such further random structures.", "To scale any error here, 0.1 eV is 1.9% of this crystal's gap in HSE06. The tests and other runs of ours that the methods' notes cite mostly used earlier builds of the programs."], "on r²SCAN": ["Aligned by the mean electrostatic potential, HSE06's valence-band top lies 0.63 eV below r²SCAN's, and its conduction-band bottom 0.11 eV above r²SCAN's, whose gap is 4.48 eV with the supercell's settings. Unless it is said below, a deep level stays put while those edges move, so its depth changes by that edge's shift.", "With r²SCAN, VASP also relaxed the states that are stable or nearly so in a larger supercell, of 128 atoms whose images lie 11.8 Å apart, and corrected them likewise. That changed their energies by +0.02 eV at +3, +0.03 eV at +2, +0.02 eV at +1, +0.04 eV at 0, +0.06 eV at −1, +0.10 eV at −2 and +0.14 eV at −3. The results include those changes, while the structures and the relaxation that follows a capture are the first cell's. Any other charge takes the change of the nearest one that was repeated.", "At a charge of −1, with two unpaired electrons and 63% of the atoms' spin on one Pd, it has 4 N at 2.16 Å, where Al had 4 N at 1.89 Å. At a charge of −2, with one unpaired electron and 70% of the atoms' spin on one Pd, it has 4 N at 2.17 to 2.40 Å, where Al had 4 N at 1.89 Å, and lies 0.3 Å off the site. At a charge of 0, with three unpaired electrons and 55% of the atoms' spin on one Pd, it has 4 N at 2.10 Å, where Al had 4 N at 1.89 Å. At a charge of +1, with two unpaired electrons and 49% of the atoms' spin on one Pd, it has 4 N at 2.02 to 2.08 Å, where Al had 4 N at 1.89 Å. At a charge of −3, it has 4 N at 2.19 to 2.39 Å and 1 Al at 2.65 Å, where Al had 4 N at 1.89 Å, and lies 0.4 Å off the site.", "These energies put the crystal 2 meV per atom above its competing phases of other formulas, which is within the functional's error, so it is taken as level with them, which narrows the chemical potentials' range or fixes them.", "At a charge of −1 the defect can capture a hole from the valence-band top, which frees 2.69 eV. The atoms then move, by 0.9 amu^½ Å in mass-weighted distance, and give 0.48 eV to phonons, so the emission peaks at 2.22 eV. Of that relaxation, 0.23 eV is the correction for the cell's size, mostly for the ions' polarisation beyond it. The motion and its forces are only those within the cell. By the forces that set off that motion, the phonons' mean energy is 77 meV, and so the Huang–Rhys factor is 6.2. That makes the band 0.45 eV wide at half its height in the cold, and 0.47 eV at 300 K. The two states' parabolas cross 2.6 eV up, which is the classical barrier to capture without light. Any error in HSE06's gap passes into these energies. Stiff modes rule the phonons' mean energy, so the Huang–Rhys factor is a lower bound. This isn't the light of a transition within Pd's own d or f shells, which wasn't calculated. In our tests of an earlier version of this method in GaN, emission peaks were 0.15 to 0.9 eV too low, or 4 to 26% of its gap.", "Where Pd has a partly filled d or f shell, its levels are less sure, since r²SCAN misplaces such a shell.", "N₂ is taken as no richer than at 1000 K and 1 bar, and all else is at 0 K.", "At a charge of +3, where it isn't stable, the last carriers may be the band's own, which only so small a cell holds near the defect. The size correction reaches 2.5 eV in the first supercell, so the energy at a charge of +3 and −3 is less sure. The level (+2/+1) lies inside r²SCAN's own valence band, and would leave the gap if it moved with that edge to HSE06's. Its structure at a charge of +2 isn't described here, and may differ by bonds that are broken or made. HSE06 often makes so wide a gap too narrow, by a few tenths of an eV or, in the widest, by over 2 eV, so levels may lie further from one edge or both than is given, and one just inside the true gap may be missed. The edges' error also passes into the formation energies of charged states, and of those with a shallow or localised carrier.", "The chemical potentials rest on energies at 0 K in r²SCAN, by our DFT code, of the elements, the host and any competing phases, each relaxed within its symmetry and searched for lower magnetic states in small cells. Those phases were picked from lists of known and predicted crystals by earlier calculations and learned potentials' estimates, so one may have been missed. Unmeasured cells that seem to be only the host with a little of the guest weren't counted."], "on HSE06": ["Our DFT code then relaxed the perfect cell and seven of the defect's structures in HSE06, on the same lattice. The perfect cell's atoms moved by up to 0.01 Å, which gained 0.01 eV, and the defect's structures were given the same moves beforehand. The valence-band top and the gap of 5.23 eV are HSE06's by our DFT code for the crystal's own cell, whose atoms were relaxed likewise, but on a k-mesh and with its symmetry kept. That hardly changed the gap.", "At each structure's end our DFT code searched for a lower electronic state, with the net spin free. The atoms were held in that search, so it can miss a state that is lower only once they have moved. For the states that count it found none more than 0.03 eV lower.", "With r²SCAN, VASP also relaxed the states that are stable or nearly so in a larger supercell, of 128 atoms whose images lie 11.8 Å apart, and corrected them likewise. That changed their energies by +0.02 eV at +3, +0.03 eV at +2, +0.02 eV at +1, +0.04 eV at 0, +0.06 eV at −1, +0.10 eV at −2 and +0.14 eV at −3. HSE06 wasn't run in that cell, and its energies at those charges are given the same changes. Any other charge takes the change of the nearest one that was repeated.", "Counting from the valence-band top, the study from r²SCAN's energies, in the same gap, has (+2/+1) at 0.44 eV; (+1/0) at 1.29 eV; (0/−1) at 2.69 eV; (−1/−2) at 3.66 eV; (−2/−3) at 4.39 eV.", "At a charge of −1, with two unpaired electrons and 57% of the atoms' spin on one Pd, it has 4 N at 2.14 Å, where Al had 4 N at 1.90 Å. At a charge of 0, with three unpaired electrons and 47% of the atoms' spin on one Pd, it has 4 N at 2.08 Å, where Al had 4 N at 1.90 Å. At a charge of −2, with one unpaired electron and 65% of the atoms' spin on one Pd, it has 4 N at 2.16 to 2.37 Å, where Al had 4 N at 1.90 Å, and lies 0.3 Å off the site. At a charge of +1, with two unpaired electrons and 41% of the atoms' spin on one Pd, it has 4 N at 1.99 to 2.06 Å, where Al had 4 N at 1.90 Å. At a charge of −3, it has 4 N at 2.19 to 2.40 Å and 1 Al at 2.66 Å, where Al had 4 N at 1.90 Å, and lies 0.4 Å off the site.", "The defect's own relaxation in HSE06 gained 0.07 eV at +3, 0.04 eV at +2, 0.03 eV at +1, 0.02 eV at 0, 0.02 eV at −1, 0.03 eV at −2 and 0.02 eV at −3.", "At a charge of 0 the defect can capture an electron from the conduction-band bottom, which frees 2.83 eV. The atoms then move, by 0.9 amu^½ Å in mass-weighted distance, and give 0.56 eV to phonons, so the emission peaks at 2.26 eV. Of that relaxation, 0.24 eV is the correction for the cell's size, mostly for the ions' polarisation beyond it. The motion and its forces are only those within the cell. By the forces that set off that motion, the phonons' mean energy is 85 meV, and so the Huang–Rhys factor is 6.7. That makes the band 0.51 eV wide at half its height in the cold, and 0.53 eV at 300 K. The two states' parabolas cross 2.3 eV up, which is the classical barrier to capture without light. Any error in HSE06's gap passes into these energies. Stiff modes rule the phonons' mean energy, so the Huang–Rhys factor is a lower bound. This isn't the light of a transition within Pd's own d or f shells, which wasn't calculated. This hybrid's light, as it's calculated here, wasn't checked against measurement.", "Where Pd has a partly filled d or f shell, its levels are less sure, since its starting structures and spins come from semilocal functionals, and a hybrid too can misplace such a shell. That near the valence-band top, and at so high a charge, (+2/+1) may not lie in the gap at all, given the error of the correction for the cell's size.", "HSE06 often makes so wide a gap too narrow, by a few tenths of an eV or, in the widest, by over 2 eV, so levels may lie further from one edge or both than is given, and one just inside the true gap may be missed.", "The search can miss holes that are trapped on separate anions, and the hybrid was given a further start for them only where its notes say so, on one choice of atoms. So a state with several holes may lie lower than any here, by some tenths of an eV or more, which would move or add levels on the valence band's side."], "on DD-RSH-CAM": ["Our DFT code then relaxed the perfect cell and seven of the defect's structures in DD-RSH-CAM, on the same lattice. The perfect cell's atoms moved by up to 0.01 Å, which gained 0.00 eV, and the defect's structures were given the same moves beforehand. The valence-band top and the gap of 5.99 eV are DD-RSH-CAM's by our DFT code for the crystal's own cell, whose atoms were relaxed likewise, but on a k-mesh and with its symmetry kept. That hardly changed the gap. DD-RSH-CAM's share of exact exchange falls from 100% at short range to 23% at long range, which is the inverse of the crystal's electronic permittivity, and is half way between at 0.3 Å.", "At each structure's end our DFT code searched for a lower electronic state, with the net spin free. The atoms were held in that search, so it can miss a state that is lower only once they have moved. For the states that count it found none more than 0.03 eV lower.", "With r²SCAN, VASP also relaxed the states that are stable or nearly so in a larger supercell, of 128 atoms whose images lie 11.8 Å apart, and corrected them likewise. That changed their energies by +0.02 eV at +3, +0.03 eV at +2, +0.02 eV at +1, +0.04 eV at 0, +0.06 eV at −1, +0.10 eV at −2 and +0.14 eV at −3. DD-RSH-CAM wasn't run in that cell, and its energies at those charges are given the same changes. Any other charge takes the change of the nearest one that was repeated.", "As the Fermi level rises through the gap, the defect's charge goes from +2 to +1, then 0, then −1, then −2, then −3. (+2/+1) lies 0.45 eV above the valence-band top and 5.54 eV below the conduction-band bottom. (+1/0) lies 1.30 eV above the valence-band top and 4.68 eV below the conduction-band bottom. (0/−1) lies 2.86 eV above the valence-band top and 3.13 eV below the conduction-band bottom. (−1/−2) lies 4.06 eV above the valence-band top and 1.93 eV below the conduction-band bottom. (−2/−3) lies 5.14 eV above the valence-band top and 0.85 eV below the conduction-band bottom.", "Counting from the valence-band top, the study from r²SCAN's energies, in HSE06's gap of 5.2 eV, has (+2/+1) at 0.44 eV; (+1/0) at 1.29 eV; (0/−1) at 2.69 eV; (−1/−2) at 3.66 eV; (−2/−3) at 4.39 eV. That puts (+2/+1) 4.79 eV, (+1/0) 3.94 eV, (0/−1) 2.54 eV, (−1/−2) 1.57 eV and (−2/−3) 0.84 eV below HSE06's conduction-band bottom.", "At a charge of −1, with two unpaired electrons and 63% of the atoms' spin on one Pd, it has 4 N at 2.13 to 2.16 Å, where Al had 4 N at 1.90 Å. At a charge of 0, with three unpaired electrons and 49% of the atoms' spin on one Pd, it has 4 N at 2.08 Å, where Al had 4 N at 1.90 Å. At a charge of −2, with one unpaired electron and 74% of the atoms' spin on one Pd, it has 4 N at 2.17 to 2.38 Å, where Al had 4 N at 1.90 Å, and lies 0.3 Å off the site. At a charge of +1, with two unpaired electrons and 40% of the atoms' spin on one Pd, it has 4 N at 1.97 to 2.07 Å, where Al had 4 N at 1.90 Å. At a charge of −3, it has 4 N at 2.20 to 2.42 Å and 1 Al at 2.65 Å, where Al had 4 N at 1.90 Å, and lies 0.4 Å off the site.", "The defect's own relaxation in DD-RSH-CAM gained 0.09 eV at +3, 0.07 eV at +2, 0.03 eV at +1, 0.02 eV at 0, 0.03 eV at −1, 0.06 eV at −2 and 0.03 eV at −3.", "At a charge of 0 the defect can capture an electron from the conduction-band bottom, which frees 3.13 eV. The atoms then move, by 0.9 amu^½ Å in mass-weighted distance, and give 0.60 eV to phonons, so the emission peaks at 2.53 eV. Of that relaxation, 0.25 eV is the correction for the cell's size, mostly for the ions' polarisation beyond it. The motion and its forces are only those within the cell. By the forces that set off that motion, the phonons' mean energy is 85 meV, and so the Huang–Rhys factor is 7.0. That makes the band 0.53 eV wide at half its height in the cold, and 0.55 eV at 300 K. The two states' parabolas cross 2.7 eV up, which is the classical barrier to capture without light. Any error in DD-RSH-CAM's gap passes into these energies. Stiff modes rule the phonons' mean energy, so the Huang–Rhys factor is a lower bound. This isn't the light of a transition within Pd's own d or f shells, which wasn't calculated. This hybrid's light, as it's calculated here, wasn't checked against measurement.", "Where Pd has a partly filled d or f shell, its levels are less sure, since its starting structures and spins come from semilocal functionals, and a hybrid too can misplace such a shell.", "The search can miss holes that are trapped on separate anions, and the hybrid was given a further start for them only where its notes say so, on one choice of atoms. So a state with several holes may lie lower than any here, by some tenths of an eV or more, which would move or add levels on the valence band's side."]}, "run_times": ["HSE06 single point, with a search for lower states, in our DFT code, 2 runs (64 atoms): 99 to 657 s each on 8 vCPUs (AMD EPYC, Intel Xeon).", "HSE06 relaxation, with a search for lower states, in our DFT code, 8 runs (64 atoms): 53 to 575 s each on 8 vCPUs (AMD EPYC, Intel Xeon).", "HSE06 band edges of the host in our DFT code (16 atoms): 16 s on 16 vCPUs (AMD EPYC).", "HSE06 relaxation of the host's own cell in our DFT code (16 atoms): 155 s on 8 vCPUs (Intel Xeon).", "HSE06 band edges of the host in our DFT code (16 atoms): 84 s on 8 vCPUs (Intel Xeon).", "DD-RSH-CAM single point, with a search for lower states, in our DFT code, 2 runs (64 atoms): 124 to 771 s each on 8 vCPUs (AMD EPYC, Intel Xeon).", "DD-RSH-CAM relaxation, with a search for lower states, in our DFT code, 8 runs (64 atoms): 70 to 3,087 s each on 8 vCPUs (AMD EPYC, Intel Xeon).", "DD-RSH-CAM band edges of the host in our DFT code (16 atoms): 28 s on 16 vCPUs (AMD EPYC).", "DD-RSH-CAM relaxation of the host's own cell in our DFT code (16 atoms): 94 s on 8 vCPUs (AMD EPYC).", "DD-RSH-CAM band edges of the host in our DFT code (16 atoms): 79 s on 8 vCPUs (AMD EPYC).", "HSE06 single point of a reference in our DFT code, 2 runs (1 atoms): 12 to 34 s each on 8 vCPUs (AMD EPYC, Intel Xeon).", "r²SCAN single point, with a search for lower states, in our DFT code, 7 runs (64 atoms): 20 to 103 s each on 8 vCPUs (AMD EPYC, Intel Xeon).", "r²SCAN single point of a reference in our DFT code, 2 runs (1 atoms): 3 s each on 8 vCPUs (AMD EPYC).", "G₀W₀ of the host in our DFT code (16 atoms): 24 s on 16 vCPUs (AMD EPYC).", "G₀W₀ of a doped supercell in our DFT code (64 atoms): 29 s on 16 vCPUs (AMD EPYC)."]}